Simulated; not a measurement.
{"series": "Y in conducting borides, oxides and phosphides, on a metal's site", "what_changes": "the host", "about": "These values are gathered from the members' own records, and the series may have further members that aren't given here. A pair of members is compared in the methods that have both. The methods disagree on it if two put it in opposite orders, each by more than any stated margin, and it's otherwise too close to tell if one is within that margin. Signs are counted likewise. A percentage is null where the mean size is within the margin. Agreement between methods doesn't show that they're right.", "quantities": [{"quantity": "the solution energy from the guest's element, with the replaced atom going to its own pure element, in eV", "methods_and_checks": [{"for": ["TiB₂ (Ti site)", "ZrB₂ (Zr site)", "NbB₂ (Nb site)", "MoP (Mo site)", "HfB₂ (Hf site)", "TaB₂ (Ta site)", "IrO₂ (Ir site)"], "about": "Calculated in the DFT code at 0 K, at r²SCAN's structures, which began from a learned potential's search. The other methods are single points. These solution energies haven't been checked against measurements."}, {"for": ["RuO₂ (Ru site)"], "about": "The other methods are single points. These solution energies haven't been checked against measurements."}], "members": [{"member": "TiB₂ (Ti site)", "note": "Its own record lists a doubt.", "r²SCAN": 2.9, "PBEsol": 2.84, "RPBE": 2.7, "optB86b-vdW": 2.68}, {"member": "ZrB₂ (Zr site)", "note": "Its own record lists a doubt.", "r²SCAN": 1.17, "PBEsol": 1.22, "RPBE": 1.22, "optB86b-vdW": 1.1}, {"member": "NbB₂ (Nb site)", "note": "Its own record lists a doubt.", "r²SCAN": 0.24, "PBEsol": 0.25, "RPBE": 0.33, "optB86b-vdW": 0.07}, {"member": "MoP (Mo site)", "r²SCAN": 0.45, "PBEsol": 0.59, "RPBE": 0.52, "optB86b-vdW": 0.35}, {"member": "RuO₂ (Ru site)"}, {"member": "HfB₂ (Hf site)", "note": "Its own record lists a doubt.", "r²SCAN": 1.29, "PBEsol": 1.26, "RPBE": 1.18, "optB86b-vdW": 1.12}, {"member": "TaB₂ (Ta site)", "note": "Its own record lists a doubt.", "r²SCAN": -0.18, "PBEsol": -0.22, "RPBE": -0.18, "optB86b-vdW": -0.4}, {"member": "IrO₂ (Ir site)", "r²SCAN": -5.71, "PBEsol": -5.54, "RPBE": -5.88, "optB86b-vdW": -5.76}]}, {"quantity": "the migration barrier of the guest and a vacancy as a pair, along the easiest direction, in eV", "methods_and_checks": [{"for": ["TiB₂ (Ti site)", "ZrB₂ (Zr site)", "NbB₂ (Nb site)", "MoP (Mo site)", "HfB₂ (Hf site)", "TaB₂ (Ta site)", "IrO₂ (Ir site)"], "about": "Calculated in the DFT code at 0 K, at r²SCAN's structures, which began from a learned potential's search. The other methods are single points. In compounds, activation energies were on average 51% off the measured ones, and 9 of 10 were too high. That misses our mark for the values."}, {"for": ["RuO₂ (Ru site)"], "about": "The other methods are single points. In compounds, activation energies were on average 51% off the measured ones, and 9 of 10 were too high. That misses our mark for the values."}], "members": [{"member": "TiB₂ (Ti site)", "note": "Its own record lists a doubt.", "r²SCAN": 5.82, "PBEsol": 5.97, "RPBE": 5.57, "optB86b-vdW": 5.75}, {"member": "ZrB₂ (Zr site)", "note": "Its own record lists a doubt.", "r²SCAN": 5.96, "PBEsol": 6.09, "RPBE": 5.8, "optB86b-vdW": 5.92}, {"member": "NbB₂ (Nb site)", "note": "Its own record lists a doubt.", "r²SCAN": 5.99, "PBEsol": 6.33, "RPBE": 5.86, "optB86b-vdW": 5.98}, {"member": "MoP (Mo site)", "note": "Its own record lists a doubt.", "r²SCAN": 4.05, "PBEsol": 4.13, "RPBE": 3.82, "optB86b-vdW": 3.96}, {"member": "RuO₂ (Ru site)"}, {"member": "HfB₂ (Hf site)", "note": "Its own record lists a doubt.", "r²SCAN": 6.53, "PBEsol": 6.61, "RPBE": 6.26, "optB86b-vdW": 6.41}, {"member": "TaB₂ (Ta site)", "note": "Its own record lists a doubt.", "r²SCAN": 6.22, "PBEsol": 6.51, "RPBE": 6.01, "optB86b-vdW": 6.16}, {"member": "IrO₂ (Ir site)", "note": "Its own record lists a doubt.", "r²SCAN": 4.65, "PBEsol": 4.61, "RPBE": 4.03, "optB86b-vdW": 4.5}]}, {"quantity": "the activation energy at a fixed concentration of vacancies, in eV", "methods_and_checks": [{"for": ["TiB₂ (Ti site)", "ZrB₂ (Zr site)", "NbB₂ (Nb site)", "MoP (Mo site)", "HfB₂ (Hf site)", "TaB₂ (Ta site)", "IrO₂ (Ir site)"], "about": "Calculated in the DFT code at 0 K, at r²SCAN's structures, which began from a learned potential's search. The other methods are single points. In compounds, activation energies were on average 51% off the measured ones, and 9 of 10 were too high. That misses our mark for the values."}, {"for": ["RuO₂ (Ru site)"], "about": "The other methods are single points. In compounds, activation energies were on average 51% off the measured ones, and 9 of 10 were too high. That misses our mark for the values."}], "members": [{"member": "TiB₂ (Ti site)", "note": "Its own record lists a doubt.", "r²SCAN": 5.95, "PBEsol": 6.09, "RPBE": 5.67, "optB86b-vdW": 5.86}, {"member": "ZrB₂ (Zr site)", "note": "Its own record lists a doubt.", "r²SCAN": 6.13, "PBEsol": 6.26, "RPBE": 5.95, "optB86b-vdW": 6.08}, {"member": "NbB₂ (Nb site)", "note": "Its own record lists a doubt.", "r²SCAN": 5.95, "PBEsol": 6.3, "RPBE": 5.83, "optB86b-vdW": 5.95}, {"member": "MoP (Mo site)", "note": "Its own record lists a doubt.", "r²SCAN": 3.79, "PBEsol": 3.92, "RPBE": 3.58, "optB86b-vdW": 3.75}, {"member": "RuO₂ (Ru site)"}, {"member": "HfB₂ (Hf site)", "note": "Its own record lists a doubt.", "r²SCAN": 6.71, "PBEsol": 6.8, "RPBE": 6.41, "optB86b-vdW": 6.58}, {"member": "TaB₂ (Ta site)", "note": "Its own record lists a doubt.", "r²SCAN": 6.21, "PBEsol": 6.52, "RPBE": 6.01, "optB86b-vdW": 6.15}, {"member": "IrO₂ (Ir site)", "note": "Its own record lists a doubt.", "r²SCAN": 4.27, "PBEsol": 4.24, "RPBE": 3.99, "optB86b-vdW": 4.13}]}, {"quantity": "the binding energy of the lowest pair of the guest and a vacancy, positive where they attract, in eV", "methods_and_checks": [{"for": ["TiB₂ (Ti site)", "ZrB₂ (Zr site)", "NbB₂ (Nb site)", "MoP (Mo site)", "HfB₂ (Hf site)", "TaB₂ (Ta site)", "IrO₂ (Ir site)"], "about": "Calculated in the DFT code at 0 K, at r²SCAN's structures, which began from a learned potential's search. The other methods are single points. In compounds, activation energies were on average 51% off the measured ones, and 9 of 10 were too high. That misses our mark for the values."}, {"for": ["RuO₂ (Ru site)"], "about": "The other methods are single points. In compounds, activation energies were on average 51% off the measured ones, and 9 of 10 were too high. That misses our mark for the values."}], "members": [{"member": "TiB₂ (Ti site)", "note": "Its own record lists a doubt.", "r²SCAN": -0.13, "PBEsol": -0.11, "RPBE": -0.1, "optB86b-vdW": -0.11}, {"member": "ZrB₂ (Zr site)", "note": "Its own record lists a doubt.", "r²SCAN": -0.17, "PBEsol": -0.17, "RPBE": -0.15, "optB86b-vdW": -0.15}, {"member": "NbB₂ (Nb site)", "note": "Its own record lists a doubt.", "r²SCAN": 0.04, "PBEsol": 0.03, "RPBE": 0.03, "optB86b-vdW": 0.03}, {"member": "MoP (Mo site)", "note": "Its own record lists a doubt.", "r²SCAN": 0.26, "PBEsol": 0.21, "RPBE": 0.24, "optB86b-vdW": 0.21}, {"member": "RuO₂ (Ru site)"}, {"member": "HfB₂ (Hf site)", "note": "Its own record lists a doubt.", "r²SCAN": -0.18, "PBEsol": -0.19, "RPBE": -0.15, "optB86b-vdW": -0.17}, {"member": "TaB₂ (Ta site)", "note": "Its own record lists a doubt.", "r²SCAN": 0.01, "PBEsol": 0.0, "RPBE": 0.0, "optB86b-vdW": 0.0}, {"member": "IrO₂ (Ir site)", "note": "Its own record lists a doubt.", "r²SCAN": 0.38, "PBEsol": 0.37, "RPBE": 0.04, "optB86b-vdW": 0.37}]}]}